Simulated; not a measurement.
{"formula": "Sc2SnSe4", "space_group": "Fd-3m", "property": "band gap under pressure", "method": {"name": "r²SCAN+rVV10, from cells of slightly less and more volume with the shape and atoms relaxed, at 0 K", "program": "dft", "known_error": "In our tests of r²SCAN on nine mostly stiff crystals without moments, the gap's dE/d ln V was on average 1.0 eV from the measured one and its dE/dP 7 meV per GPa, though a soft crystal's error per GPa can be many times that."}, "notes": ["The slopes leave out spin–orbit coupling, which can change them."], "caution": "The crystal's structure or ground state is in some doubt; see the notes after the results.", "structure": {"origin_choice": 2, "cell": {"a": 11.507}, "sites": [["Sc", "16c", 0, 0, 0], ["Sn", "8b", 0.375, 0.375, 0.375], ["Se", "32e", 0.2356, 0.2356, 0.2356]], "relaxed_in": "r²SCAN+rVV10", "starting_structure": "a calculated one from the Open Quantum Materials Database"}, "values": {"gap_slope_with_pressure_meV_per_GPa": -70.8, "gap_slope_with_log_volume_eV": 3.92, "least_direct_gap_slope_with_log_volume_eV": 3.16, "hydrostatic_bulk_modulus_GPa": 55.4}, "ground_state": {"method": "r²SCAN+rVV10", "program": "dft", "energy_above_hull_meV_per_atom": 103, "band_gap_eV": 0.69, "band_gap_with_spin_orbit_eV": 0.66, "magnetic_order": "none"}, "notes_on_the_results": {"notes": ["With 2% less and more volume (steps of 0.02 in ln V), and the shape and atoms relaxed, the pressure changes by +1.15 and −1.07 GPa, which is a bulk modulus of 55.4 GPa.", "The r²SCAN+rVV10 gap changes by −80 meV when squeezed and by +77 meV when stretched, so dE/d ln V is 3.92 eV and dE/dP is −70.8 meV per GPa.", "The least direct gap changes by −65 meV when squeezed and by +62 meV when stretched, so its dE/d ln V is 3.16 eV and its dE/dP is −57.0 meV per GPa.", "The remaining notes are on the crystal's structure and ground state.", "Another structure of this formula, one built by analogy in space group Pnma, lies 71 meV per atom below the crystal.", "At its size, the gap in r²SCAN+rVV10 is typically 20 to 40% too narrow, by our tests, and can be under half the real one."]}, "run_times": {"this_property": ["r²SCAN+rVV10 relaxation in a fixed cell, 3 runs (14 atoms, 5×5×5 k-mesh, 3 steps): 12 to 20 s each on 16 vCPUs (Intel Xeon), summing to 45 s.", "r²SCAN+rVV10 single point with band energies, 3 runs (14 atoms, 4×4×4 k-mesh, bands at 10 k-points): 16 to 17 s each on 4 vCPUs (Intel Xeon), summing to 50 s.", "Together these used 15 vCPU-minutes."]}}